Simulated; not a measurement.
{"step": "CH2CC* → CHCC* + H*", "face": "NbSi₂(10-12)", "about": "Part of a network of reactions for the thermal atomic layer deposition of NbSi2 on itself. The slab was cut from the crystal at rev-vdW-DF2's lattice (a = 4.810, c = 6.607 Å), and is 7.6 Å thick, with its lowest 52% of atoms held and Si outermost. In rev-vdW-DF2 it had the lowest surface energy, by only 1 to 3%, of 24 endings of 6 low-index faces that aren't polar, each in its smallest cell, at chemical potentials midway between those of the film's equilibria with its two neighbouring solids. In rev-vdW-DF2's tests of this slab with Cl, CO and an adatom, a finer k-mesh than the energies' moved an energy of adsorption by up to 0.006 eV (0.5%), a wider cell (where the site was the same) by 0.01 eV (1.0%), and more held layers by 0.03 eV (2.5%), where the percentages are of those energies' mean size.", "method": "Plane-wave PAW DFT in our DFT code. rev-vdW-DF2 made the structures and vibrations, from starts that learned potentials proposed, and r²SCAN+rVV10, optB88-vdW and RPBE are single points on those structures. optB88-vdW is close kin to rev-vdW-DF2, so their agreement shows little, and RPBE has no dispersion, so it binds large fragments too weakly. A star marks what is adsorbed. Each fragment is alone in its cell on a clean face, where a film that grows is crowded and rough. Energies are electronic, with no zero-point energy unless they say so. The slab is Nb27Si60, with its lowest 45 atoms held, in a cell of 1.53 nm² by 22.5 Å, with a dipole correction. Its k-mesh is 2×2 shifted for structures and 3×3 shifted for energies, which are extrapolated from a Gaussian smearing of 0.2 eV. Each energy had a search for lower electronic states. rev-vdW-DF2's also tested for a magnet, and the other methods have spin only where it found one. Wavenumbers are with the slab held still, so by the reduced mass the stretch of a bond to one of its atoms is too low, by up to about half where that atom is much the lighter. Reactants and products are each at their lowest found, and apart, from runs that aren't among those timed here. Atoms count as bonded within 1.22 times the sum of their covalent radii plus 0.1 Å, and hollows of different stacking aren't told apart.", "search": "The learned potential PET-MAD began 18 scans and 40 guesses with the bonds half made, and refined the lowest, which it also tried at 24 other places. Another learned potential climbed from 32 copies of the lowest tops. A second search began from a low pose of CH2CC* that DFT had relaxed. DFT tried 7 of the lowest paths, and a lower one may exist. Moves between sites and conformers are taken to be faster than the step. One calculator jumped between all these structures, which is the likely cause of any warning on its trajectory's energy.", "known_errors": ["Against 15 barriers of small molecules on Ru, Rh, Ir and NiAl, derived from measurements (three are those of functionals that match molecular beams, one of them RPBE), the mean absolute error was 0.41 eV (46% of the mean size) in rev-vdW-DF2, 0.50 (55%) in r²SCAN+rVV10, 0.35 (39%) in optB88-vdW and 0.16 (18%) in RPBE. On average rev-vdW-DF2 put the 7 from the gas 0.56 eV (77%) too low, the 5 splittings on the surface 0.29 eV (31%) too low and the 3 recombinations 0.28 eV (22%) too high. In rev-vdW-DF2, 29 differences between them of over 0.2 eV (0.87 on average) were 58% off, and 86% had the right sign. So rev-vdW-DF2 missed our pass mark (0.2 eV and 25%, with differences under 50% off and 85% right in sign). RPBE met it. Trends between faces are barely tested. No measured case had a halogen, a precursor or a large ligand, or was on Mo or a silicide.", "A random 162 steps were searched again on PET-MAD alone, about three times as hard and from another seed. In rev-vdW-DF2 its top was over 0.1 eV lower (about 14% of a typical barrier) in 24, and that much higher in 11. Only 10 of the lower ones were converged saddles that lead to the products, and those were at most 0.5 eV lower.", "As a test of the program alone, VASP made r²SCAN+rVV10 single points on the same structures for 1099 steps of smaller fragments without spin. Its barriers differed from our DFT code's by a mean 0.004 eV (0.6% of their mean size), and by at most 0.03."], "outcome": "The top is a saddle that was converged on DFT's forces, with a negative curvature along its mode. DFT relaxations from its two sides gave the structures before and after it. Those could stop at 0.05 eV/Å, so either may be a shelf and no true minimum.", "top_above_the_reactants_eV": {"rev-vdW-DF2": 0.82, "r²SCAN+rVV10": 0.93, "optB88-vdW": 0.87, "RPBE": 0.87, "range": "0.11 eV, 13% of their mean size (0.11 eV without RPBE)"}, "reaction_energy_eV": {"rev-vdW-DF2": -0.15, "r²SCAN+rVV10": -0.19, "optB88-vdW": -0.2, "RPBE": -0.13, "range": "0.07 eV, 42% of their mean size (0.05 eV without RPBE)", "signs": "agree"}, "rates": {"about": "By transition-state theory, at kT/h over the highest in free energy of the top and the two sides, with no tunnelling, diffusion or count of equivalent paths. Where two fragments meet, a constant is per site, and is to be multiplied by both coverages. The adsorbate's atoms vibrate harmonically on a rigid slab, with imaginary modes and those under 50 cm⁻¹ raised to that, which understates the entropy of what is loosely bound.", "°C": [200, 300, 400], "forward": {"rev-vdW-DF2_zero_point_change_to_the_top_eV": -0.14, "rev-vdW-DF2_prefactor_over_the_top_at_300_°C_per_s": "7.2e+12", "log10_rate_constant_per_s": {"rev-vdW-DF2": [5.5, 6.9, 7.8], "r²SCAN+rVV10": [4.4, 5.9, 7.0], "optB88-vdW": [5.0, 6.4, 7.4], "RPBE": [5.1, 6.5, 7.5], "range": [1.1, 1.0, 0.8], "range_without_RPBE": [1.1, 1.0, 0.8]}}, "backward": {"rev-vdW-DF2_zero_point_change_to_the_top_eV": -0.02, "rev-vdW-DF2_prefactor_over_the_top_at_300_°C_per_s": "1.9e+12", "log10_rate_constant_per_s": {"rev-vdW-DF2": [2.1, 3.8, 5.1], "r²SCAN+rVV10": [0.5, 2.5, 4.0], "optB88-vdW": [1.0, 3.0, 4.3], "RPBE": [1.9, 3.7, 5.0], "range": [1.6, 1.3, 1.1], "range_without_RPBE": [1.6, 1.3, 1.1]}}}, "in_rev-vdW-DF2": {"apart": {"CH2CC*": "C to 1 Nb and 2 Si; C to 1 Nb and 1 Si; C to 2 Nb; H to 1 Nb", "CHCC*": "C to 2 Nb and 1 Si; C to 2 Nb; C to 1 Nb and 1 Si", "H*": "H to 1 Nb and 1 Si"}, "along_the_path": {"before": {"eV_against_the_top_on_the_structures_mesh": -0.82, "parting_C3–H4_Å": 1.13, "bonded": "C to 1 Nb and 2 Si; C to 1 Nb and 1 Si; C to 2 Nb; H to 1 Nb"}, "top": {"eV_against_the_top_on_the_structures_mesh": 0.0, "parting_C3–H4_Å": 1.66, "bonded": "C to 1 Nb and 2 Si; C to 1 Nb and 1 Si; C to 2 Nb; H to 1 Nb"}, "after": {"eV_against_the_top_on_the_structures_mesh": -0.36, "parting_C3–H4_Å": 2.42, "bonded": "C to 1 Nb and 2 Si; C to 1 Nb and 1 Si; C to 2 Nb; H to 1 Nb and 1 Si"}}, "at_the_top": {"bonds_to_the_slab_Å": {"C1–Si(s)": [1.89, 1.89], "C1–Nb(s)": [2.34], "C2–Si(s)": [1.88], "C2–Nb(s)": [2.26], "C3–Nb(s)": [2.37, 2.38], "H4–Nb(s)": [1.89]}, "own_bonds_Å": {"C1–C2": 1.43, "C2–C3": 1.46, "C3–H5": 1.1}, "bader_charge_e": -2.96, "bader_charges_e": {"C1": -1.52, "C2": -0.77, "C3": -0.45, "H4": -0.26, "H5": 0.04}, "work_function_eV": {"clean": 4.98, "with_it": 4.85}, "d_band_centre_of_the_bonded_atoms_when_clean_eV": 0.6, "largest_move_of_a_slab_atom_Å": 0.5, "wavenumbers_cm-1": "981i 334 350 441 473 574 621 716 764 916 1003 1059 1246 1495 2962", "structure_Å": "C1 0.00 0.00 0.35; C2 1.29 -0.60 0.49; C3 2.56 0.12 0.42; H4 3.31 -1.36 0.54; H5 2.77 0.95 1.11; Nb(s) 1.28 0.31 -1.58; Si(s) -1.38 -0.89 -0.58; Si(s) -0.29 1.86 0.14; Si(s) 1.83 -2.23 -0.27; Nb(s) 4.15 -0.82 -1.06"}}, "notes_on_the_results": {"doubts": ["CHCC* moves an atom of the slab by 1.02 Å, so it doesn't simply lie on the face as that was cut."]}, "run_times": ["a search for a fragment's poses with the learned potential PET-MAD (92 atoms): 686 s on 16 vCPUs (Intel Xeon).", "a search for a step's saddles with the learned potential PET-MAD, 2 runs (92 atoms): 415 to 1,024 s each on 16 vCPUs (AMD EPYC, Intel Xeon).", "rev-vdW-DF2 search for a saddle and its ends in our DFT code, with the learned potential PET-MAD choosing the steps, 3 runs (92 atoms): 376 to 2,044 s each on 16 vCPUs (AMD EPYC, Intel Xeon).", "rev-vdW-DF2 relaxation of a slab in our DFT code (87 atoms): 33 s on 16 vCPUs (AMD EPYC).", "rev-vdW-DF2 single point on a slab in our DFT code, with a search for lower electronic states, 3 runs (87 to 92 atoms): 16 to 303 s each on 16 vCPUs (AMD EPYC, Intel Xeon).", "r²SCAN+rVV10 single point on a slab in our DFT code, with a search for lower electronic states, 2 runs (87 to 92 atoms): 126 to 199 s each on 16 vCPUs (AMD EPYC, Intel Xeon).", "optB88-vdW single point on a slab in our DFT code, with a search for lower electronic states, 2 runs (87 to 92 atoms): 36 to 52 s each on 16 vCPUs (AMD EPYC).", "RPBE single point on a slab in our DFT code, with a search for lower electronic states, 2 runs (87 to 92 atoms): 31 to 39 s each on 16 vCPUs (AMD EPYC).", "searches for saddles and their ends with a learned potential, and not DFT (92 atoms): 19 s on one shared H100.", "rev-vdW-DF2 force constants of an adsorbate by finite differences in our DFT code (92 atoms): 367 s on 16 vCPUs (AMD EPYC)."]}